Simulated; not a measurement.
{"formula": "MgCd3S4", "space_group": "P-43m", "property": "point defect", "of": {"defect": "Er on Cd's site"}, "method": {"name": "r²SCAN+rVV10 supercell at one k-point, searched from several starting structures in PBEsol, corrected for its size, and set against HSE06's band edges, with the 4f electrons of Er held in the core, as many as Er³⁺ has", "program": "VASP 6.6.1, with our DFT code for the band edges and the permittivity, and pydefect 0.10.1 for the correction", "known_error": "This sort of defect wasn't checked systematically, but donors' levels deeper than 0.1 eV were 0.4 eV from measured ones on average, and anion vacancies' 0.6 eV; any level at which the 4f shell of Er gains or loses an electron is missing, and so is any charge that needs one; formation energies were 0.5 eV off for Schottky and Frenkel pairs, nearly all in halides, and a like calculation of neutral oxygen vacancies was 0.8 eV off."}, "notes": ["Charges from +1 to −1 were calculated, in a supercell of 48 atoms whose images lie 10.0 Å apart. There, at one mean-value k-point, away from Γ, VASP relaxed ten defect structures with PBEsol, and then, with r²SCAN+rVV10, the best at each charge that the defect held. A relaxation stops, often at its first step in the second functional, once it is predicted to gain under 4 meV more in the first or 8 meV in the second, and that gain is counted. One that runs out of steps may have up to 50 meV left. The size correction (after Kumagai and Oba) uses a static permittivity of 8.1.", "The 4f electrons of Er are held in the core, so any band edge, level or trapping that they would bring is left out.", "The remaining notes are on the crystal's structure and ground state.", "The gap in r²SCAN+rVV10 is typically 20 to 30% too narrow, by our tests."], "caution": "Some of these results are doubtful; see the notes after them.", "values": {"host_band_gap_eV": 2.7, "stable_charges": [1, 0], "transition_levels": [{"charges": "+1/0", "above_valence_band_eV": 2.65, "below_conduction_band_eV": 0.04, "kind": "shallow donor"}], "formation_energy_with_fermi_level_at_valence_band_top_eV": {"+1": -0.93, "0": 1.72}, "formation_energy_with_fermi_level_in_mid_gap_eV": 0.41, "growth_for_these_energies": {"favours_the_defect": "most", "chemical_potentials_from_elements_at_0_K_eV": {"Er": -3.73, "Cd": 0.0}, "in_equilibrium_with": ["the phases into which the crystal would decompose, in its place", "elemental Cd", "solid CdS from the Materials Project", "solid Er₂CdS₄ from the Materials Project"]}}, "structure": {"cell": {"a": 5.798}, "sites": [["Mg", "1a", 0, 0, 0], ["Cd", "3c", 0, 0.5, 0.5], ["S", "4e", 0.2435, 0.2435, 0.2435]], "relaxed_in": "r²SCAN+rVV10", "starting_structure": "a calculated one from the Alexandria database"}, "ground_state": {"method": "r²SCAN+rVV10", "program": "our DFT code", "energy_above_hull_meV_per_atom": 17, "magnetic_order": "none"}, "notes_on_the_results": {"notes": ["Aligned by the mean electrostatic potential, HSE06's valence-band top lies 0.38 eV below r²SCAN+rVV10's, and its conduction-band bottom 0.22 eV above r²SCAN+rVV10's, whose gap is 2.09 eV with the supercell's settings. Unless it is said below, a deep level stays put while those edges move, so its depth changes by that edge's shift.", "The level (+1/0) is shallow: no deeper state of its electron was found by a search that began in PBEsol, and a hydrogen-like model with a calculated band mass of 0.2 free-electron masses binds it by roughly 0.042 eV.", "At a charge of +1, it has 4 S at 2.58 Å, where Cd had 4 S at 2.53 Å.", "These energies put the crystal 17 meV per atom above its competing phases of other formulas, which is within the functional's error, so it is taken as level with them, which narrows the chemical potentials' range or fixes them.", "With the Fermi level at the valence-band top, the formation energy is 5.45 eV at a charge of −1. By these runs that charge is never stable, and in a larger cell the defect may not keep it.", "With the Fermi level less than 0.93 eV above the valence-band top its energy is below zero, so it would form until it had pushed the Fermi level back.", "Only the nearest neighbours are listed, so longer bonds may be left out. HSE06 often makes so wide a gap too narrow, by a few tenths of an eV or, in the widest, by over 2 eV, so levels may lie further from one edge or both than is given, and one just inside the true gap may be missed. The edges' error also passes into the formation energies of charged states, and of those with a shallow or localised carrier."]}, "run_times": {"this_property": ["Our DFT code, r²SCAN single point, 2 runs (8 atoms): 6 s (54 k-points) and 8 s (256 k-points) on 4 vCPUs (AMD EPYC).", "Our DFT code, r²SCAN single point with band energies, 3 runs (8 atoms): from 7 s (54 k-points, bands at 2 k-points) to 9 s (54 k-points, bands at 19 k-points) on 4 vCPUs (AMD EPYC), summing to 24 s.", "Our DFT code, HSE06 single point (8 atoms, 54 k-points): 14 s on 16 vCPUs (AMD EPYC).", "Our DFT code, r²SCAN DFPT Γ-point phonons, permittivity and Born charges with their ground state (8 atoms, 5×5×5 k-mesh, further k-points of its own for the field's response): 25 s on 16 vCPUs (AMD EPYC).", "pydefect, finite-size charge corrections, 9 runs: 2 s each on 4 vCPUs (AMD EPYC), summing to 18 s.", "Its runs, timed or not, include those on the perfect crystal, and any on an element, but not those behind its hull of competing phases."]}}